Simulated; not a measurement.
{"step": "Rh(C2H4)2(acac)* → Rh(C2H4)(acac)* + C2H4*", "covered_by": "CO*, 12 in the cell, or 7.6 a nm²", "abbreviations": {"acac": "acetylacetonate, C5H7O2"}, "face": "Rh(111)", "about": "Part of a network of reactions for the thermal atomic layer deposition of Rh on itself. The slab was cut from the crystal at rev-vdW-DF2's lattice (a = 3.811 Å), and is 6.6 Å thick, with its lowest 50% of atoms held. In rev-vdW-DF2's tests of this slab with Cl, CO and an adatom, a finer k-mesh than the energies' moved an energy of adsorption by up to 0.01 eV (0.6%), a wider cell (where the site was the same) by 0.04 eV (2.1%), and more held layers by 0.06 eV (3.0%), where the percentages are of those energies' mean size. The clean slab has no moment in rev-vdW-DF2, but r²SCAN+rVV10 has a magnetic state that is 3 meV an atom lower, which isn't used.", "method": "Plane-wave PAW DFT in our DFT code. rev-vdW-DF2 made the structures and vibrations, from starts that learned potentials proposed, and r²SCAN+rVV10, optB88-vdW and RPBE are single points on those structures. optB88-vdW is close kin to rev-vdW-DF2, so their agreement shows little. RPBE has no dispersion, so it binds large fragments too weakly, to the slab and to each other. A star marks what is adsorbed. Energies are electronic, with no zero-point energy unless they say so. PET-MAD ran with D3 dispersion. The slab is Rh100, with its lowest 50 atoms held, in a cell of 1.57 nm² by 27.5 Å, with a dipole correction. Its k-mesh is 2×2 shifted for structures and 3×3 for energies, which are extrapolated from a Gaussian smearing of 0.2 eV. Each energy had a search for lower electronic states. rev-vdW-DF2's also tested for a magnet, and the other methods have spin only where it found one. In a bond or a structure the slab's atoms are marked (s) and the layer's (l), and z is from the slab's highest atom under the layer alone. Atoms count as bonded within 1.22 times the sum of their covalent radii plus 0.1 Å, and hollows of different stacking aren't told apart. Wavenumbers are with the slab held still, so by the reduced mass the stretch of a bond to one of its atoms is too low, by up to about half where that atom is much the lighter. The layer is held still too, so the stretch of a heavy atom's bond to one of its light atoms can be several times too low. The layer's copies are spectators, and whatever the equation names is added to them. Every structure has that same count, which stay whole on the slab but are arranged anew, and its energy is taken against the layer alone, as its own search arranged it, which needn't be the lowest way. What is added can squeeze the spectators into the rest of a small cell, which can cost more than on a wide face at this coverage. Only a metal atom that is added, bare or in a complex, may bond to spectators, and not if one of its ligands is their like. Any other bond to one counts as another species, and so as another step. Whether such a layer would form, or last at a process's temperature, isn't tested here. Each reactant and product is at its lowest found, in a cell of its own with the whole layer. But Rh(C2H4)2(acac)* was sought by landing the free molecule, so a lower form may lie behind a barrier. A path may pass through such a form, and the values still count from the given one.", "the_layer_alone_in_rev-vdW-DF2": {"copies_by_their_bonds": {"C to 3 Rh": 9, "C to 1 Rh": 3}}, "search": "The learned potential PET-MAD began 32 scans, tried tops in 128 further arrangements of the spectators, and refined the lowest. Another search began from a low pose of Rh(C2H4)2(acac)* that DFT had relaxed. DFT tried only the lowest few paths, and a lower one may exist. Moves between sites, of the spectators too, are taken to be faster than the step.", "known_errors": ["Against 15 barriers of small molecules on Ru, Rh, Ir and NiAl, derived from measurements (three are those of functionals that match molecular beams, one of them RPBE), the mean absolute error was 0.41 eV (46% of the mean size) in rev-vdW-DF2, 0.50 (55%) in r²SCAN+rVV10, 0.35 (39%) in optB88-vdW and 0.16 (18%) in RPBE. On average rev-vdW-DF2 put the 7 from the gas 0.56 eV (77%) too low, the 5 splittings on the surface 0.29 eV (31%) too low and the 3 recombinations 0.28 eV (22%) too high. In rev-vdW-DF2, 29 differences between them of over 0.2 eV (0.87 on average) were 58% off, and 86% had the right sign. So rev-vdW-DF2 missed our pass mark (0.2 eV and 25%, with differences under 50% off and 85% right in sign). RPBE met it. Trends between faces are barely tested. No measured case had a halogen, a precursor or a large ligand, or was on Mo or a silicide.", "In all 26 whole reactions that were checked against tabulated enthalpies (of metal halides, carbonyls and RuO₄), all four methods put the way from the gaseous precursor to the film too far uphill, by a mean 1.6 to 1.9 eV a molecule (47% to 57% of the mean size). Their spread doesn't show this error, and how it's shared among the steps is unknown.", "That check is of clean faces. Among spectators only two values were checked, water's binding among O on Ru and CO's barrier to burning among O on Rh (with 0.44 of a layer, against the measured 0.5), and the mean absolute error was 0.18 eV (20% of the mean size) in rev-vdW-DF2, 0.33 (37%) in r²SCAN+rVV10, 0.18 (21%) in optB88-vdW and 0.27 (30%) in RPBE. These are too few for a pass.", "A lower arrangement may exist. A fragment that is no step's reactant has seldom had such a start.", "Of 161 random states and tops on covered faces, a search twice as long from another seed found one lower by over 0.1 eV for 29 (18%), by 1.12 eV at most, and only a higher one for 25. It found one for 1 of the 2 that had none.", "In 14 random cases with no spin in the narrower cells, VASP's r²SCAN+rVV10 gave the saddles' heights over their two ends within 0.008 eV of this program's on average (1.0% of their mean size), and 0.04 eV at worst."], "outcome": "In DFT a rough band between a minimum of the reactants and one of the products showed no saddle above both, so the top is the highest minimum on it.", "top_above_the_reactants_eV": {"covered": {"rev-vdW-DF2": 0.76, "r²SCAN+rVV10": 0.88, "optB88-vdW": 0.65, "RPBE": 0.04, "range": "0.84 eV, 144% of their mean size (0.23 eV without RPBE)"}, "clean": {"rev-vdW-DF2": 0.38, "r²SCAN+rVV10": 0.44, "optB88-vdW": 0.43, "RPBE": 0.51}}, "top_above_the_free_molecule_eV": {"covered": {"rev-vdW-DF2": -1.02, "r²SCAN+rVV10": -1.69, "optB88-vdW": -1.21, "RPBE": 2.59, "range": "4.28 eV, 263% of their mean size (0.67 eV without RPBE)", "signs": "differ, but only by RPBE's"}, "clean": {"rev-vdW-DF2": -2.08, "r²SCAN+rVV10": -2.67, "optB88-vdW": -2.06, "RPBE": 0.98}}, "rates": {"about": "By transition-state theory, at kT/h over the highest in free energy of the top and the two sides, with no tunnelling, diffusion or count of equivalent paths. Where two fragments meet, a constant is per site, and is to be multiplied by both coverages. The adsorbate's atoms vibrate harmonically on a rigid slab, with imaginary modes and those under 50 cm⁻¹ raised to that, which understates the entropy of what is loosely bound. They leave out the layer's own vibrations and the entropy of its arrangements. The products apart have no energy here, so no rise to them is counted.", "°C": [200, 300, 400], "forward": {"rev-vdW-DF2_zero_point_change_to_the_top_eV": -0.04, "rev-vdW-DF2_prefactor_over_the_top_at_300_°C_per_s": "2.8e+15", "log10_rate_constant_per_s": {"rev-vdW-DF2": [7.6, 9.1, 10.2], "r²SCAN+rVV10": [6.3, 8.1, 9.3], "optB88-vdW": [8.7, 10.1, 11.0], "RPBE": [13.0, 13.1, 13.1], "range": [6.7, 5.0, 3.8], "range_without_RPBE": [2.4, 2.0, 1.7]}}, "from_the_gas": {"about": "Of an ideal gas that is trapped at every collision, and then either leaves or takes this step, on 15 sites a nm². It assumes a free way to where the path begins, which may be a ready hole in the layer, so the real chance may be orders of magnitude lower.", "collisions_per_site_and_s_at_10_Pa": [5000.0, 4600.0, 4200.0], "log10_chance_per_collision_if_the_way_in_is_free": {"rev-vdW-DF2": [0.0, 0.0, 0.0], "r²SCAN+rVV10": [0.0, 0.0, 0.0], "optB88-vdW": [0.0, 0.0, 0.0], "RPBE": [-35.7, -30.8, -27.3], "range": [35.7, 30.8, 27.3], "range_without_RPBE": [0.0, 0.0, 0.0]}}}, "in_rev-vdW-DF2": {"apart": {"Rh(C2H4)2(acac)*": "C to 1 Rh (×3); O to 1 Rh (×2)"}, "along_the_path": {"before": {"eV_against_the_top_on_the_structures_mesh": -0.05, "parting_Rh1–C11_Å": 2.34, "bonded": "Rh to 1 Rh; C to 1 Rh (×2); O to 1 Rh; Rh to a spectator's O"}, "top": {"eV_against_the_top_on_the_structures_mesh": 0.0, "parting_Rh1–C11_Å": 3.38, "bonded": "Rh to 2 Rh; C to 1 Rh (×2); O to 1 Rh; Rh to a spectator's O"}, "after": {"eV_against_the_top_on_the_structures_mesh": 0.0, "parting_Rh1–C11_Å": 3.38, "bonded": "Rh to 2 Rh; C to 1 Rh (×2); O to 1 Rh; Rh to a spectator's O"}}, "at_the_top": {"bonds_to_the_slab_Å": {"Rh1–Rh(s)": [2.92, 3.15], "C20–Rh(s)": [2.16], "C22–Rh(s)": [2.22], "O27–Rh(s)": [2.06]}, "own_bonds_Å": {"Rh1–C2": 2.12, "Rh1–C5": 2.15, "C2–C5": 1.4, "C8–C11": 1.33, "C14–C18": 1.5, "Rh1–O19": 1.99, "C18–O19": 1.27, "C18–C20": 1.46, "C20–C22": 1.49, "C22–C23": 1.51, "Rh1–O27": 2.09, "C22–O27": 1.39}, "bader_charge_e": 0.43, "bader_charges_e": {"Rh1": 0.81, "C2": -0.07, "C5": -0.07, "C8": -0.05, "C11": -0.04, "C14": 0.01, "C18": 0.77, "O19": -1.06, "C20": -0.11, "C22": 0.45, "C23": 0.02, "O27": -0.98}, "work_function_eV": {"the_layer_alone": 6.87, "with_it": 5.73}, "wavenumbers_cm-1": "46 62 66 75 87 100 102 112 115 126 136 146 166 181 199 206 213 226 255 275 282 317 381 391 409 444 462 524 562 600 669 690 803 805 828 857 922 937 939 955 959 966 972 982 985 995 1023 1084 1169 1188 1198 1201 1247 1326 1336 1346 1354 1393 1412 1415 1417 1421 1432 1480 1493 1623 2917 2939 3021 3030 3030 3035 3039 3056 3067 3077 3080 3109 3119 3140 3174", "to_the_nearest_spectators_Å": ["Rh1–O(l) 2.08", "H26–O(l) 2.42", "H25–O(l) 2.44"], "structure_Å": "Rh1 0.00 0.00 2.58; C2 1.29 0.28 4.24; H3 1.64 -0.70 4.58; H4 0.72 0.87 4.96; C5 1.88 0.89 3.13; H6 1.78 1.96 3.00; H7 2.71 0.41 2.62; C8 -1.25 -1.29 5.85; H9 -0.45 -0.92 6.49; H10 -2.24 -0.87 6.03; C11 -1.03 -2.21 4.91; H12 -1.82 -2.61 4.28; H13 -0.04 -2.66 4.76; C14 -2.35 3.51 3.31; H15 -2.93 3.34 4.23; H16 -3.00 4.08 2.63; H17 -1.45 4.08 3.56; C18 -1.99 2.17 2.73; O19 -0.82 1.77 2.99; C20 -3.03 1.42 2.03; H21 -4.01 1.81 2.31; C22 -3.05 -0.07 1.99; C23 -3.89 -0.74 3.05; H24 -3.40 -0.55 4.02; H25 -4.90 -0.32 3.09; H26 -3.94 -1.82 2.90; O27 -1.82 -0.69 1.82; Rh(s) -1.43 -0.44 -0.19; Rh(s) 1.24 -0.34 -0.04; Rh(s) -2.74 1.92 -0.05; Rh(s) -4.03 -0.39 0.02; O(l) 0.93 -1.85 2.41; O(l) -4.86 -4.05 2.66; O(l) -6.82 1.08 2.58"}}, "notes": ["On the clean face, the reactants are still whole on both sides of the saddle, so it only changes how they're bound.", "In RPBE the reactant lies above the free molecule at this structure, so barriers and rates from that state mean little there."], "doubts": ["The barrier to getting through the layer from the gas has no estimate here, and may be what limits this step.", "Some of these results are doubtful; see the notes after them."], "notes_on_the_results": {"doubts": ["On PET-MAD 12 of 112 starts of Rh(C2H4)2(acac)* on the clean face broke up, so it may split as it lands. Its state is only the lowest that stayed whole.", "Another path has a saddle in rev-vdW-DF2, at +0.41 eV from this top."]}, "run_times": ["a search for a fragment's layers with the learned potential PET-MAD (162 atoms): 3,281 s on 16 vCPUs (AMD EPYC).", "anneals by molecular dynamics, and relaxations with a learned potential, and not DFT (124 atoms): 139 s on one shared H100.", "relaxations with a learned potential, and not DFT (124 atoms): 2 s on one shared H100.", "rev-vdW-DF2 relaxation of a slab in our DFT code, 4 runs (124 atoms): 182 to 451 s each on 16 vCPUs (AMD EPYC, Intel Xeon).", "rev-vdW-DF2 single point on a slab in our DFT code, with a search for lower electronic states, 4 runs (124 to 151 atoms): 228 to 2,929 s each on 16 vCPUs (Intel Xeon).", "a search for a fragment's poses with the learned potential PET-MAD (127 atoms): 2,050 s on 16 vCPUs (AMD EPYC).", "a search for a step's saddles with the learned potential PET-MAD, 3 runs (127 to 151 atoms): 3,416 to 10,010 s each on 16 vCPUs (AMD EPYC, Intel Xeon).", "a search for a fragment's poses among spectators with the learned potential PET-MAD (151 atoms): 2,391 s on 16 vCPUs (AMD EPYC).", "rev-vdW-DF2 search for a saddle and its ends in our DFT code, with the learned potential PET-MAD choosing the steps, 2 runs (151 atoms): 3,157 to 15,888 s each on 16 vCPUs (Intel Xeon).", "r²SCAN+rVV10 single point on a slab in our DFT code, with a search for lower electronic states, 2 runs (124 to 151 atoms): 824 to 1,731 s each on 16 vCPUs (Intel Xeon).", "optB88-vdW single point on a slab in our DFT code, with a search for lower electronic states, 2 runs (124 to 151 atoms): 141 to 193 s each on 16 vCPUs (AMD EPYC).", "RPBE single point on a slab in our DFT code, with a search for lower electronic states, 2 runs (124 to 151 atoms): 112 to 138 s each on 16 vCPUs (AMD EPYC, Intel Xeon).", "rev-vdW-DF2 force constants of an adsorbate by finite differences in our DFT code, 5 runs (151 atoms): 1,546 to 4,066 s each on 16 vCPUs (AMD EPYC, Intel Xeon)."]}